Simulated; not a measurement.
{"formula": "La5Cu2Au3Al15", "space_group": "I4mm", "property": "optical response and colour of a metal", "method": {"name": "r²SCAN", "program": "dft", "known_error": "In our tests on 21 metals, its reflectance near 633 nm missed the measured one by 4 percentage points in the median, but by 19 to 28 in copper, TiN and AuAl₂, and in an earlier test by 38 in VN."}, "notes": ["The spectrum is that of independent particles, without local fields or spin–orbit coupling. The free electrons' damping isn't calculated, but taken as 0.1 eV. The transitions between bands are smeared by 0.1 eV, and their lifetimes, which would smooth peaks and dips, are left out.", "A reflectance is a flat surface's at normal incidence, and the colour is that of its mirror reflection in daylight. They and ε are means over polarisations. The film is free-standing and has that mean ε, and the sunlight is AM1.5G. The sphere is far smaller than the wavelength, and a value for a range is a mean over photon energy.", "r²SCAN misplaces the f levels of La, so the transitions from or to them are unreliable.", "The lowest plasmon is taken as the first energy at which ε₁ rises through zero with an ε₂ under 2, or under 5 if that zero is sharp. The strongest peak of energy loss can lie far higher. Over 8 eV ε₁ often grazes zero, so the plasmon can be many eV wide, and another zero could have counted. Its energy hasn't been tested against measurement."], "values": {"unscreened_plasma_energy_of_free_electrons_eV": 3.99, "least_unscreened_plasma_energy_over_polarisations_eV": 3.42, "polarisation_of_plasmon_and_onset": "across c", "lowest_plasmon_eV": 13.43, "interband_onset_eV": null, "reflectance_percent": {"450 nm": 55, "550 nm": 57, "633 nm": 60, "650 nm": 60}, "permittivity_at_633_nm": {"ε1": -3.5, "ε2": 26}, "interband_ε2": {"0.5 eV": 23, "0.75 eV": 53, "1 eV": 37, "1.25 eV": 32, "1.5 eV": 28, "2 eV": 24, "3 eV": 16, "5 eV": 8.6}, "plasmonic_quality_−ε1/ε2_at_633_nm": 0.14, "colour_CIELAB": {"L*": 80, "a*": 1, "b*": 2, "C*": 2}, "sunlight_absorbed_by_an_opaque_piece_percent": 40, "daylight_through_a_10_nm_film_percent": 20, "width_of_hyperbolic_range_eV": 0.0, "absorption_of_a_small_sphere_in_water_um2_per_um3": {"400 to 700 nm": 13, "700 to 1350 nm": 4.5}, "mean_interband_ε2_from_800_to_2500_nm": 37}, "structure": {"cell": {"a": 4.345, "c": 53.891}, "sites": [["La", "2a", 0, 0, 0], ["La", "2a", 0, 0, 0.1957], ["La", "2a", 0, 0, 0.3987], ["La", "2a", 0, 0, 0.5976], ["La", "2a", 0, 0, 0.7971], ["Cu", "2a", 0, 0, 0.1248], ["Cu", "2a", 0, 0, 0.5273], ["Au", "2a", 0, 0, 0.3253], ["Au", "2a", 0, 0, 0.7236], ["Au", "2a", 0, 0, 0.9269], ["Al", "2a", 0, 0, 0.0798], ["Al", "2a", 0, 0, 0.2787], ["Al", "2a", 0, 0, 0.4824], ["Al", "2a", 0, 0, 0.6769], ["Al", "2a", 0, 0, 0.8804], ["Al", "4b", 0, 0.5, 0.0491], ["Al", "4b", 0, 0.5, 0.1467], ["Al", "4b", 0, 0.5, 0.2486], ["Al", "4b", 0, 0.5, 0.3503], ["Al", "4b", 0, 0.5, 0.4518]], "relaxed_in": "r²SCAN", "starting_structure": "a calculated one from the Materials Project"}, "ground_state": {"method": "r²SCAN", "program": "dft", "energy_above_hull_meV_per_atom": 1, "magnetic_order": "none"}, "notes_on_the_results": {"notes": ["The free electrons' plasma energy is 3.99 eV (4.2 across c and 3.4 along c). The plasmon is given for light polarised across c, where the crystal conducts best. That polarisation's ε₁ first rises through zero at 0.54 eV, but with an ε₂ of 36 that is too damped to count as a plasmon. The lowest zero that is sharp, or has little loss, is the plasmon at 13.43 eV.", "Up to 8 eV, the mean ε₂ of the transitions between bands has a local peak of 52 at 0.8 eV. For light polarised across c, the ε₂ of the transitions between bands is already over 1 at 0.3 eV, the lowest energy that is looked at, so no onset is given. A clear window, in which it stays under 1 just above the plasmon, is looked for only where the plasmon lies under 5 eV.", "At 633 nm, by axis, ε is −5.5 + 29i across c and 0.29 + 19i along c. Depending on the polarisation, it reflects 63% across c and 53% along c, a contrast of 10 points.", "The absorption of a small sphere of it in water has no strong, clear peak between 0.5 and 5 eV, but rises to 61 μm² per μm³ by 5 eV. The sphere's plasmon needs ε₁ near −3.5 and a small ε₂.", "From 0.90 eV to 1.78 eV, ε₁ is negative for one polarisation and positive for another, and that is the widest of several such stretches. But to count as hyperbolic it has to be larger in size than ε₂ in both, and no such range is 0.05 eV wide. Within that stretch it comes nearest at 1.08 eV, where ε is 7.1 + 38i across c and −7.4 + 40i along c."]}, "run_times": {"this_property": ["r²SCAN single point with independent-particle optics (25 atoms, 121 k-points, 205 empty bands, k·p interpolation between the k-points): 3.2 h on 16 vCPUs (Intel Xeon)."]}}